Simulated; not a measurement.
{"formula": "Ga2S3", "space_group": "Imm2", "property": "electronic permittivity and Born charges", "method": {"name": "HSE06 perturbation theory, with the ions held, on the structure from r²SCAN", "program": "dft", "known_error": "In our tests of HSE06 on 19 crystals without moments, the electronic permittivity was typically 2% from the measured one, and at worst 35% too low."}, "notes": ["Those differ slightly, which adds to the error of any difference between the runs, and can by itself fail a check.", "The indices and the reflectance, at normal incidence, hold well below the gap and above the vibrations, and the polarisability is by Clausius and Mossotti's relation. A single permittivity is a mean over directions, and the single index and the reflectance follow from the mean electronic permittivity. The principal indices are listed lowest first, and the birefringence is their spread.", "Tensors have x along a and y in the plane of a and b, and a Born tensor is that of the atom at its site's listed position, with a row for each direction of the field. An element's sites are numbered in the structure's order.", "The structure's stability wasn't tested in HSE06.", "The remaining notes are on the crystal's structure and ground state.", "The gap in r²SCAN is typically 20 to 30% too narrow, by our tests."], "caution": "Some of these results are doubtful; see the notes after them.", "values": {"electronic_permittivity": 5.25, "refractive_index": 2.29, "principal_refractive_indices": [2.259, 2.305, 2.31], "birefringence": 0.051, "reflectance_below_the_gap": 0.154, "electronic_polarisability_Å3_per_formula_unit": 15.4, "electronic_permittivity_tensor": [[5.31, 0, 0], [0, 5.33, 0], [0, 0, 5.1]], "born_charges_e": [{"site": "Ga", "mean": 2.7, "tensor": [[2.84, 0, 0], [0, 2.8, -0.61], [0, 0.67, 2.45]]}, {"site": "S1", "mean": -1.6, "tensor": [[-0.98, 0, 0], [0, -2.56, 0], [0, 0, -1.25]]}, {"site": "S2", "mean": -1.9, "tensor": [[-2.35, 0, 0], [0, -1.52, -0.72], [0, -0.61, -1.83]]}]}, "measured": ["Measured on Ga2S3 (γ, F-43m): electronic permittivity 5.8 (298 K, infrared reflectivity).", "Measured on Ga2S3 (β, monoclinic, Cc): size of the birefringence 0.0239 (single crystal)."], "structure": {"cell": {"a": 3.677, "b": 11.139, "c": 5.365}, "sites": [["Ga", "4d", 0, 0.1592, 0], ["S", "2a", 0, 0, 0.2434], ["S", "4d", 0, 0.3337, 0.236]], "relaxed_in": "r²SCAN", "starting_structure": "a calculated one from the Alexandria database"}, "ground_state": {"method": "r²SCAN", "program": "dft", "energy_above_hull_meV_per_atom": 0, "magnetic_order": "none"}, "notes_on_the_results": {"notes": ["The field's k-mesh was a little too coarse. So HSE06's response is corrected by two thirds of the change that r²SCAN shows from that mesh to a converged one, since HSE06's electronic permittivity changed by about that share in our tests. Uncorrected, the mean electronic permittivity is 5.22."]}, "run_times": {"this_property": ["HSE06 single point (5 atoms, 48 k-points): 10 s on 16 vCPUs (AMD EPYC).", "HSE06 DFPT permittivity and Born charges with their ground state, 2 runs (5 atoms): 5.3 min (48 k-points) and 12 min (144 k-points) on 16 vCPUs (AMD EPYC).", "r²SCAN DFPT permittivity and Born charges with their ground state (5 atoms, 144 k-points): 1.8 min on 4 vCPUs (AMD EPYC).", "r²SCAN DFPT permittivity and Born charges with their ground state (5 atoms, 128 k-points, further k-points of its own for the field's response): 54 s on 4 vCPUs (AMD EPYC).", "Together these used 4.9 vCPU-hours."]}}